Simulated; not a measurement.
{"formula": "BaAg2SnSe3S", "space_group": "P1", "property": "Bader charges", "method": {"name": "r²SCAN+rVV10, with Bader's analysis of the density", "program": "our DFT code", "known_error": "In our tests on over 100 crystals, our DFT code's and VASP's mean charges of an element differed by 0.01 e in the median, and by about 0.3 e at most, in perchlorates, where our DFT code's match a calculation with all the electrons."}, "notes": ["A Bader charge is not an oxidation state: in a salt it's usually smaller, and in an alloy it also counts how the atoms share the space.", "Our own script averages the atoms' charges, and gives any maximum of the density on a bond between two like atoms of a non-metal or metalloid to those atoms.", "The values leave out spin–orbit coupling.", "The remaining notes are on the crystal's structure and ground state.", "r²SCAN+rVV10 puts Cu's and Ag's filled d levels too high, so such a compound's gap is typically 0.6 to 1.1 eV too narrow, and can close."], "structure": {"cell": {"a": 6.548, "b": 6.554, "c": 6.588, "alpha": 114.93, "beta": 111.56, "gamma": 101.66}, "sites": [["Ag", "1a", 0, 0, 0], ["Ag", "1a", 0.3433, 0.345, 0.9649], ["Ba", "1a", 0.679, 0.1716, 0.4743], ["Sn", "1a", 0.172, 0.6846, 0.4747], ["Se", "1a", 0.2008, 0.7072, 0.8784], ["Se", "1a", 0.5437, 0.6413, 0.4636], ["Se", "1a", 0.8009, 0.3023, 0.0711], ["S", "1a", 0.156, 0.0539, 0.4882]], "relaxed_in": "r²SCAN+rVV10", "starting_structure": "a calculated one from the Open Quantum Materials Database"}, "values": {"mean_charges_e": {"Ag": 0.31, "Ba": 1.51, "Sn": 1.36, "Se": -0.84, "S": -0.96}, "mean_basin_volumes_Å3": {"Ag": 22.4, "Ba": 27.4, "Sn": 19.0, "Se": 32.1, "S": 28.8}}, "ground_state": {"method": "r²SCAN+rVV10", "program": "our DFT code", "energy_above_hull_meV_per_atom": 4, "magnetic_order": "none"}, "run_times": {"this_property": ["Our DFT code, r²SCAN+rVV10 single point with Bader charges (8 atoms, 6×6×6 k-mesh): 23 s on 16 vCPUs (AMD EPYC)."]}}